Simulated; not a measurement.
{"formula": "La3AgO6", "space_group": "P2/m", "property": "point defect", "of": {"defect": "interstitial O"}, "method": {"name": "DD-RSH-CAM supercell at one k-point, with the atoms held where r²SCAN left them after a search in PBEsol, and corrected for its size", "program": "VASP 6.6.1, with our DFT code for the band gap and the permittivities, and pydefect 0.10.1 for the correction"}, "notes": ["Charges from +2 to −2 were calculated, in a supercell of 60 atoms whose images lie 10.5 Å apart. There, at one mean-value k-point, away from Γ, VASP relaxed 20 defect structures with PBEsol, and then, with r²SCAN, the best at each charge that the defect held. A relaxation stops, often at its first step in the second functional, once it is predicted to gain under 4 meV more in the first or 8 meV in the second, and that gain is counted. One that runs out of steps may have up to 50 meV left. The size correction (after Kumagai and Oba) uses a static permittivity of 15 to 22 by axis.", "Each charge's spin was chosen at a k-point that splits degenerate levels, and in PBEsol unless another came close there, so a higher one may be the true one. Only its likeliest places were calculated, so a lower one may have been missed. Only the nearest neighbours are listed, so longer bonds may be left out.", "The remaining notes are on the crystal's structure and ground state.", "In our tests on oxides and fluorides of Cu or Ag that is beyond divalent, the gap in r²SCAN was typically 45 to 65% narrower than HSE06's, which may itself be too wide."], "caution": "Some of these results are doubtful; see the notes after them.", "structure": {"cell": {"a": 3.979, "b": 5.754, "c": 6.978, "beta": 104.16}, "sites": [["Ag", "1a", 0, 0, 0], ["La", "1c", 0, 0, 0.5], ["La", "2n", 0.3854, 0.5, 0.2258], ["O", "2l", 0.5, 0.2538, 0.5], ["O", "4o", 0.1375, 0.2487, 0.8332]], "relaxed_in": "r²SCAN", "starting_structure": "a calculated one, made by putting other elements into a structure from the Materials Project or the Crystallography Open Database and relaxing it with the learned potential PET-OMat"}, "values": {"host_band_gap_eV": 3.43, "stable_charges": [2, 0, -1, -2], "further_charges_may_be_stable": true, "transition_levels": [{"charges": "+2/0", "above_valence_band_eV": 1.61, "below_conduction_band_eV": 1.82}, {"charges": "0/-1", "above_valence_band_eV": 2.59, "below_conduction_band_eV": 0.84}, {"charges": "-1/-2", "above_valence_band_eV": 2.89, "below_conduction_band_eV": 0.55}]}, "ground_state": {"method": "r²SCAN", "program": "our DFT code", "energy_above_hull_meV_per_atom": 0, "magnetic_order": "none"}, "notes_on_the_results": {"notes": ["VASP then ran DD-RSH-CAM on five of the defect's structures and on the perfect cell, with the atoms held. Those are the states that were stable in r²SCAN or might become so, and the hybrid hasn't tested any other charge. The valence-band top is the perfect cell's highest level, moved by r²SCAN's step from its k-point to the true top, and the gap of 3.4 eV is DD-RSH-CAM's by our DFT code. DD-RSH-CAM's share of exact exchange falls from 100% at short range to 19% at long range, which is the inverse of the crystal's electronic permittivity, and is half way between at 0.3 Å.", "As the Fermi level rises through the gap, the defect's charge goes from +2 to 0, then −1, then −2. (+2/0) lies 1.61 eV above the valence-band top and 1.82 eV below the conduction-band bottom. It takes more than one electron at once, but there the charge +1 lies 0.08 eV higher, so near that a negative U isn't shown. (0/−1) lies 2.59 eV above the valence-band top and 0.84 eV below the conduction-band bottom. (−1/−2) lies 2.89 eV above the valence-band top and 0.55 eV below the conduction-band bottom.", "Counting from the valence-band top, the study from r²SCAN's energies, in HSE06's gap of 2.5 eV, has (+2/+1) at 0.80 eV; (+1/0) at 1.05 eV; (0/−1) at 1.59 eV; (−1/−2) at 1.93 eV. That puts (+2/+1) 1.66 eV, (+1/0) 1.42 eV, (0/−1) 0.87 eV and (−1/−2) 0.54 eV below HSE06's conduction-band bottom.", "At a charge of −2, it has 6 La at 2.56 to 2.73 Å and 8 O at 2.64 to 2.75 Å. At a charge of −1, with one unpaired electron and 72% of the atoms' spin on one O, it has 8 O at 2.55 to 2.76 Å and 6 La at 2.65 to 2.76 Å. At a charge of 0, it has 1 O at 1.48 Å. At a charge of +2, it has 2 O at 1.47 Å.", "At a charge of +1, DD-RSH-CAM leaves a force of 1.8 eV/Å, net of any in the perfect cell, on an atom of a localised state that misses being stable by 0.08 eV, so that state might gain up to some tenths of an eV by relaxing.", "In the study in r²SCAN, the last electron at a charge of −2 is bound hardly more deeply, if at all, than one that traps itself in the perfect crystal, which gains 0.42 eV with its self-interaction avoided. So it may belong or pass to the host, and that charge may not be stable. In our tests on nine oxides of Zn, Cd or main-group metals, DD-RSH-CAM's gap was always wider than the measured one, by 0.7 eV on average. So this gap may be too wide, and levels may lie nearer one edge or both than is given.", "The remaining notes are on the crystal's structure and ground state.", "The crystal's relaxation began in space group P-1 with 10 atoms in the primitive cell, and ended within 0.03 Å of the higher symmetry of space group P2/m."], "on_the_method": {"known_error": "This sort of defect wasn't checked systematically, but donors' levels deeper than 0.1 eV were 0.4 eV from measured ones on average, and anion vacancies' 0.2 eV."}}, "run_times": {"this_property": ["Our DFT code, r²SCAN DFPT permittivity and Born charges with their ground state (10 atoms, 90 k-points, further k-points of its own for the field's response): 28 s on 16 vCPUs (AMD EPYC).", "Our DFT code, RPA@r²SCAN dielectric matrix at one q-point with its ground state (10 atoms, 4 k-points, 646 empty bands, 150 eV screening cutoff): 9 s on 16 vCPUs (Intel Xeon).", "Our DFT code, DD-RSH-CAM single point (10 atoms, 108 k-points): 1.8 min on 16 vCPUs (Intel Xeon).", "Our DFT code, DD-RSH-CAM's screened stand-in single point with band energies (10 atoms, 108 k-points, bands at 4 k-points): 4.7 min on 16 vCPUs (Intel Xeon).", "Our DFT code, r²SCAN single point (10 atoms, 60 k-points): 18 s on 4 vCPUs (Intel Xeon).", "Our DFT code, r²SCAN single point (10 atoms, 256 k-points): 6 s on 16 vCPUs (AMD EPYC).", "Our DFT code, HSE06 single point with band energies (10 atoms, 108 k-points, bands at 4 k-points): 3.4 min on 16 vCPUs (Intel Xeon).", "Our DFT code, r²SCAN single point with band energies (10 atoms, 128 k-points, bands at 4 k-points): 22 s on 4 vCPUs (Intel Xeon).", "Our DFT code, r²SCAN DFPT Γ-point phonons, permittivity and Born charges with their ground state (10 atoms, 90 k-points, further k-points of its own for the field's response): 38 s on 16 vCPUs (AMD EPYC).", "pydefect, finite-size charge corrections, 21 runs: 2 to 3 s each on 4 vCPUs, summing to 56 s.", "Its runs, timed or not, include those on the perfect crystal, and the semilocal search for the defect's structures."]}}